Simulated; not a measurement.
{"formula": "CrMnRhSi", "space_group": "F-43m", "property": "magnetic moments under pressure", "method": {"name": "r²SCAN, from cells of slightly less and more volume with the shape and atoms relaxed, at 0 K", "program": "dft", "known_error": "In our tests of r²SCAN on three strongly magnetic metals, the net moment's fall with pressure was within 12% of the measured one in two of them, but three times too small in YFe₂, and in 29 crystals whose d ln m/d ln V was 1 or more, another meta-GGA found no magnetic order in half, and typically differed by a factor of two in the rest."}, "notes": ["r²SCAN can give V, Cr or Mn moments that are too large, or that the real metal lacks, and may then make it far too soft. In one test, on ten metals in which a third or more of the atoms were of those elements and had at least 1 μB, three bulk moduli were 24 to 43% below the measured ones, and the rest within 18%.", "The remaining notes are on the crystal's structure and ground state.", "r²SCAN puts the magnetic metals Cr, Fe and Co too low in energy beside many of their compounds, so one that has been made can seem unstable, most of all where that element is among its competing phases.", "r²SCAN can give a metal moments that are too large, or that the real one lacks, and can choose the wrong order."], "structure": {"cell": {"a": 5.887}, "sites": [["Cr", "4a", 0, 0, 0], ["Mn", "4c", 0.25, 0.25, 0.25], ["Rh", "4b", 0.5, 0.5, 0.5], ["Si", "4d", 0.75, 0.75, 0.75]], "relaxed_in": "r²SCAN", "starting_structure": "a calculated one from the Open Quantum Materials Database"}, "values": {"log_moment_slope_with_log_volume": 1.57, "hydrostatic_bulk_modulus_GPa": 166}, "ground_state": {"method": "r²SCAN", "program": "dft", "energy_above_hull_meV_per_atom": 62, "magnetic_order": "ferrimagnetic"}, "notes_on_the_results": {"notes": ["With 0.5% less and more volume (steps of 0.005 in ln V), and the shape and atoms relaxed, in the same magnetic order, the pressure changes by +0.853 and −0.810 GPa, which is a bulk modulus of 166 GPa.", "The integral of the spin density's size, which is 1.64 μB per atom, changes by −0.76% when squeezed and by +0.81% when stretched, so d ln m/d ln V is 1.57. The net moment changes by +0.0030 and −0.0059 μB per formula unit.", "The usual steps of 2%, with a looser tolerance on the forces, were set aside, since their modulus differed from the one that their energies imply. The cause may be numerical, but these results may also hold only for small changes of volume.", "The three cells that give the values were all relaxed in the DFT code. The run times, inputs and messages also cover those of the larger steps."]}, "run_times": {"this_property": ["r²SCAN relaxation in a fixed cell, 3 runs (4 atoms, 16×16×16 k-mesh, spin-polarised, 1 step): 10 to 22 s each on 16 vCPUs (Intel Xeon), summing to 47 s.", "r²SCAN relaxation in a fixed cell, 3 runs (4 atoms, 16×16×16 k-mesh, spin-polarised, 1 step): 21 to 32 s each on 4 vCPUs (Intel Xeon), summing to 77 s.", "Together these used 18 vCPU-minutes."]}}